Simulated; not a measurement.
{"formula": "BaAg2SnSeS3", "space_group": "P1", "property": "self-trapping of a carrier as a small polaron", "of": {"carrier": "electron"}, "method": {"name": "r²SCAN+rVV10 supercell at one k-point, searched from several distortions in PBEsol, with the carrier's self-interaction avoided by taking its energy from an orbital of the distorted, neutral cell and its forces from a run with a twentieth of it, and corrected for the cell's size", "program": "VASP 6.6.1, with our DFT code for the permittivities, and pydefect 0.10.1 for the correction", "known_error": "In 34 cases in oxides and halides, of which only three were free holes, it agreed with measurement on whether a carrier traps itself."}, "notes": ["A starting distortion around a single atom was calculated for Sn and Ag, and for no other element.", "The values leave out spin–orbit coupling.", "The remaining notes are on the crystal's structure and ground state.", "r²SCAN+rVV10 puts Cu's and Ag's filled d levels too high, so such a compound's gap is typically 0.6 to 1.1 eV too narrow, and can close."], "structure": {"cell": {"a": 6.4, "b": 6.44, "c": 6.487, "alpha": 115.2, "beta": 111.86, "gamma": 101.19}, "sites": [["Ag", "1a", 0, 0, 0], ["Ag", "1a", 0.3861, 0.356, 1.0005], ["Ba", "1a", 0.7019, 0.1931, 0.512], ["Sn", "1a", 0.1956, 0.6853, 0.4907], ["Se", "1a", 0.2312, 0.7214, 0.9069], ["S", "1a", 0.1741, 0.0612, 0.5101], ["S", "1a", 0.5612, 0.6531, 0.4849], ["S", "1a", 0.8306, 0.3162, 0.105]], "relaxed_in": "r²SCAN+rVV10", "starting_structure": "a calculated one from the Open Quantum Materials Database"}, "values": {"trapping_energy_eV": 0.0}, "ground_state": {"method": "r²SCAN+rVV10", "program": "our DFT code", "energy_above_hull_meV_per_atom": 4, "magnetic_order": "none"}, "notes_on_the_results": {"notes": ["The supercell has 48 atoms, and its images lie 10.9 Å apart. In that cell, at one mean-value k-point, away from Γ, VASP relaxed three starting distortions with PBEsol, and then with r²SCAN+rVV10 the lowest that stayed localised and the likeliest that didn't. In r²SCAN+rVV10, at that k-point, the undistorted cell's lowest empty orbital is 38% on S, 26% on Ag, 20% on Sn and 14% on Se, counting only what lies within spheres about the atoms, which would miss much of it if it is s-like. The electron's level is the energy of the lowest empty orbital of the distorted, neutral cell.", "A localised electron is only metastable, and costs 0.08 eV more than a free one at the conduction-band bottom. So the trapping energy is given as 0, though that cost is within this method's error. Its level lies 0.57 eV below that edge, and the distortion costs 0.65 eV.", "28% of its orbital is on one Sn, with 14% on one Se and 39% in all on three S nearby. The Sn's 3 bonds to S, of 2.41 Å, lengthen by 0.15 Å, and its bond to Se, of 2.53 Å, lengthens by 0.16 Å.", "These energies already include pydefect's correction for the cell's small size, mostly for the ions' polarisation beyond it. It lowers the electron's energy by 0.13 eV and deepens its level by 0.26 eV, but those parts depend on the supercell, and only the totals belong to the crystal. The correction uses a high-frequency permittivity of 5.7 to 7.0 by axis, and a static permittivity of 10.1 to 14.6 by axis."]}, "run_times": {"this_property": ["Our DFT code, r²SCAN single point (8 atoms, 4×4×4 k-mesh): 13 s on 4 vCPUs (AMD EPYC).", "Our DFT code, r²SCAN single point (8 atoms, 6×6×6 k-mesh): 13 s on 16 vCPUs (AMD EPYC).", "Our DFT code, r²SCAN single point with band energies (8 atoms, 5×5×5 k-mesh, bands at 373 k-points): 24 s on 16 vCPUs (AMD EPYC).", "Our DFT code, r²SCAN single point with band energies, 2 runs (8 atoms, 5×5×5 k-mesh): 21 s (bands at 15 k-points) and 25 s (bands at 30 k-points) on 4 vCPUs (AMD EPYC).", "Our DFT code, r²SCAN DFPT Γ-point phonons, permittivity and Born charges with their ground state (8 atoms, 5×5×5 k-mesh, further k-points of its own for the field's response): 73 s on 16 vCPUs (AMD EPYC).", "pydefect, finite-size charge corrections, 3 runs: 3 s each on 4 vCPUs (AMD EPYC), summing to 9 s."]}}